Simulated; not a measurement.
{"formula": "Tb2Ni2In", "space_group": "P4/mbm", "property": "orbital make-up of the electronic states", "method": {"name": "r²SCAN, with Löwdin's projections of the states", "program": "our DFT code", "known_error": "In our tests on 61 crystals, our DFT code and VASP agreed within 0.05 eV on a centre and 1 point on a share nine times in ten, but another choice of orbitals often changes a share by 10 to 60% of itself, and typically moves a centre by 0.1 eV, or by 0.3 for an early metal's d and 0.7 for a metal's p."}, "notes": ["Our DFT code projects the states on free atoms' orbitals, made orthogonal by Löwdin's method, and our own script averages over energy, so counts and shares are approximate.", "A shell's centre is the mean energy of the middle 80% of its filled states, over all its element's atoms, and its marks are the means around their 10% and 90% points. Its count includes its share of the bonds, so a formally empty shell has one too.", "Energies are from the Fermi level, and states are counted down to −12 eV, or −17 for Tb 5d, In 5s and In 5p. A shell may have gaps between its marks, so its centre is a mean and needn't be a level. Weight in a distant band can pull a mark far out, and the centre too.", "Densities of states are of both spins, and are converged to about 5%, except beside narrow peaks and in dips. Those at the Fermi level are averaged over about 0.1 eV, so beside a steep edge they take in its tail.", "The rest of the states lies in shells that aren't named, such as most elements' outer s, or in no orbital, as between the atoms. Most metals' empty p shells aren't projected on, so their neighbours' counts and shares take in part of that weight.", "The d shell of Tb is wide enough to take in part of the neighbours' states, so its weight in the filled states and at the Fermi level can be too high.", "These states are calculated without spin–orbit coupling, which would split In 5p.", "The remaining notes are on the crystal's structure and ground state.", "A real form can lie above another if it is made at high pressure or temperature. DFT can also misrank two forms, as r²SCAN puts rutile above anatase, and hcp Co above bcc.", "Tb is calculated as trivalent, with its 4f electrons held in the core, so their moment and levels are left out. Its PAW file is pslibrary's, regenerated with an added f projector that was set by agreement with VASP."], "values": {"filled_shells": {"Tb 5d": {"electrons_per_atom": 2.3, "centre_eV": -2.23, "lower_mark_eV": -4.7, "upper_mark_eV": -0.4}, "Ni 3d": {"electrons_per_atom": 8.9, "centre_eV": -1.75, "lower_mark_eV": -2.6, "upper_mark_eV": -0.9}, "In 5s": {"electrons_per_atom": 1.2, "centre_eV": -5.95, "lower_mark_eV": -7.2, "upper_mark_eV": -2.8}, "In 5p": {"electrons_per_atom": 2.3, "centre_eV": -2.3, "lower_mark_eV": -4.7, "upper_mark_eV": -0.4}}, "states_at_the_fermi_level_per_eV_per_atom": 0.59, "mean_states_per_eV_per_atom_in_ranges_from_the_fermi_level": {"−1.5 to 0 eV": 1.26, "−0.3 to 0 eV": 0.65, "0 to 0.3 eV": 0.65, "0 to 1.5 eV": 0.58}, "shares_at_the_fermi_level_percent": {"Tb 5d": 38, "Ni 3d": 28, "In 5p": 20, "In 5s": 1, "the rest": 13}, "states_at_the_fermi_level_per_eV_per_atom_of_its_element": {"Tb 5d": 0.55, "Ni 3d": 0.41, "In 5s": 0.033, "In 5p": 0.6}}, "structure": {"cell": {"a": 7.372, "c": 3.643}, "sites": [["Tb", "4g", 0.1764, 0.6764, 0], ["Ni", "4h", 0.3822, 0.8822, 0.5], ["In", "2b", 0, 0, 0.5]], "relaxed_in": "r²SCAN", "starting_structure": "a calculated one from the Materials Project"}, "ground_state": {"method": "r²SCAN", "program": "our DFT code", "energy_above_hull_meV_per_atom": 28, "magnetic_order_without_4f_moments": "none"}, "notes_on_the_results": {"notes": ["Within 1.5 eV of the Fermi level the density of states, per eV and atom and averaged over about 0.1 eV, is highest (2.80) at −1.30 eV. It stays above half of that from −2.73 to −1.02 eV, which reaches beyond those 1.5 eV. Within 1.5 eV of the Fermi level it is lowest (0.40) at +1.40 eV.", "The remaining notes are on the crystal's structure and ground state.", "The crystal lies 28 meV per atom above another structure of this formula, one from the Materials Project in space group Cmmm."]}, "run_times": {"this_property": ["Our DFT code, r²SCAN single point with density of states (10 atoms, 250 k-points, 1,458-point k-mesh for the density of states): 21 s on 16 vCPUs (AMD EPYC)."]}}